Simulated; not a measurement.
{"formula": "SrMg2N2", "space_group": "P-3m1", "property": "elastic stiffness", "method": {"name": "r²SCAN, from the stresses under strains of about 1% with the atoms relaxed, at 0 K", "program": "dft", "known_error": "In our tests of r²SCAN on semiconductors and insulators without moments, the bulk modulus was typically 6% from the measured one (167 crystals), and the shear modulus 4%, mostly too high (57)."}, "notes": ["The constants are the independent ones, in Voigt's notation, with x along a and y in the plane of a and b.", "The first three moduli are a polycrystal's, as Hill's means of Reuss's and Voigt's bounds, and they give the sound speeds and the Debye temperature. The hydrostatic bulk modulus is a single crystal's, in the limit of zero pressure. The minimum conductivity is Cahill's estimate of what vibrations alone would carry in the same solid fully disordered, at high temperature, and isn't the crystal's.", "An elastically stable crystal can still have unstable vibrations.", "The remaining notes are on the crystal's structure and ground state.", "The gap in r²SCAN is typically 20 to 30% too narrow, by our tests."], "values": {"bulk_modulus_GPa": 102, "shear_modulus_GPa": 77.5, "young_modulus_GPa": 185, "poisson_ratio": 0.2, "elastically_stable": true, "elastic_constants_GPa": {"C11": 202, "C12": 51.8, "C13": 53.2, "C33": 198, "C44": 86.2, "C14": -16.5}, "density_g_per_cm3": 3.8, "hydrostatic_bulk_modulus_GPa": 102, "bulk_modulus_bounds_GPa": [102, 102], "shear_modulus_bounds_GPa": [75.9, 79.0], "universal_anisotropy_index": 0.2, "bulk_over_shear_modulus": 1.32, "young_moduli_along_x_y_z_GPa": [175, 175, 176], "linear_compressibilities_along_x_y_z_per_TPa": [3.25, 3.25, 3.3], "longitudinal_sound_speed_km_per_s": 7.35, "transverse_sound_speed_km_per_s": 4.51, "mean_sound_speed_km_per_s": 4.98, "debye_temperature_K": 610, "minimum_lattice_thermal_conductivity_W_per_m_K": 1.5}, "structure": {"cell": {"a": 3.611, "c": 6.346}, "sites": [["Sr", "1a", 0, 0, 0], ["Mg", "2d", "1/3", "2/3", 0.3694], ["N", "2d", "1/3", "2/3", 0.7195]], "relaxed_in": "r²SCAN", "starting_structure": "a calculated one from the Materials Project"}, "ground_state": {"method": "r²SCAN", "program": "dft", "energy_above_hull_meV_per_atom": 0, "magnetic_order": "none"}, "run_times": {"this_property": ["r²SCAN relaxation in a fixed cell for the elastic constants, 4 runs (5 atoms, 288 k-points, 4 steps): 10 to 26 s each on 4 vCPUs (AMD EPYC), summing to 71 s."]}}